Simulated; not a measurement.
{"formula": "Hg7InS6Cl5", "space_group": "P-1", "property": "formation and cohesive energy", "units": {"formation energy": "eV per atom", "cohesive energy": "eV per atom"}, "notes": ["The measured volume is a single paper's, mostly at room temperature, and other papers' can differ from it by 1 or 2%.", "These energies are for 0 K, without zero-point motion, and without spin–orbit coupling unless their method names it.", "The starting structure is a measured one from the Crystallography Open Database, with 38 atoms in the primitive cell.", "A method without structure_from relaxed the crystal itself. Its time sums all of its runs on this crystal, with any search of magnetic orders. A method with structure_from starts from that ground state, whose runs its time leaves out, and so does one with relaxed_again_from, which then relaxes the crystal by its own method. Runs on elements and free atoms, which many crystals share, are mostly left out too. Machines differ, so like runs' times can differ severalfold. K-points are counted before symmetry."], "caution": "Some of these results are doubtful; see the notes after them.", "calculated": {"the local density approximation": [{"method": "LDA", "program": "our DFT code", "notes": ["Its PAW files were made for PBE, and in tests two programs' LDA formation energies typically differed by 0.01 eV per atom, and by 0.02 in oxides."], "values": {"formation energy": -0.536}, "volume_above_measured_percent": -5.4, "vCPU_hours": 0.91, "longest_run": "Our DFT code, LDA relaxation (38 atoms, 12 k-points, 10 steps): 86 s on 16 vCPUs (Intel Xeon)"}], "GGAs": [{"method": "BLYP", "program": "our DFT code", "caution": "Some of these results are doubtful; see the notes after them.", "values": {"formation energy": -0.348}, "volume_above_measured_percent": 27.1, "vCPU_hours": 1.4, "longest_run": "Our DFT code, BLYP relaxation (38 atoms, 12 k-points, 12 steps): 2.8 min on 16 vCPUs (Intel Xeon)"}, {"method": "PBE", "program": "VASP 6.6.1", "values": {"formation energy": -0.468}, "volume_above_measured_percent": 13.0, "notes_on_the_results": {"notes": ["Its formation energy is from simple cubic Hg (space group Pm-3m, not its usual form), tetragonal In (space group I4/mmm), orthorhombic S₈ (space group Fddd) and Cl₂ molecules."]}}, {"method": "PBE", "program": "our DFT code", "values": {"formation energy": -0.472}, "volume_above_measured_percent": 12.8, "vCPU_hours": 0.94, "longest_run": "Our DFT code, PBE relaxation (38 atoms, 12 k-points, 9 steps): 75 s on 16 vCPUs (Intel Xeon)"}, {"method": "PBEsol", "program": "our DFT code", "values": {"formation energy": -0.493}, "volume_above_measured_percent": 0.9, "vCPU_hours": 1.1, "longest_run": "Our DFT code, PBEsol single point with band energies (38 atoms, 12 k-points, bands at 73 k-points): 96 s on 16 vCPUs (Intel Xeon)"}, {"method": "PBEsol", "program": "VASP 6.6.1", "values": {"formation energy": -0.487}, "volume_above_measured_percent": 1.0}, {"method": "revPBE", "program": "our DFT code", "caution": "Some of these results are doubtful; see the notes after them.", "values": {"formation energy": -0.37}, "volume_above_measured_percent": 28.7, "vCPU_hours": 2.1, "longest_run": "Our DFT code, revPBE relaxation (38 atoms, 45 k-points, 2 steps): 2.1 min on 16 vCPUs (Intel Xeon)"}, {"method": "RPBE", "program": "our DFT code", "caution": "Some of these results are doubtful; see the notes after them.", "values": {"formation energy": -0.375}, "volume_above_measured_percent": 70.9, "vCPU_hours": 1.8, "longest_run": "Our DFT code, RPBE relaxation (38 atoms, 12 k-points, 24 steps): 4.3 min on 16 vCPUs (Intel Xeon)", "notes_on_the_results": {"notes": ["Its formation energy is from fcc Hg (space group Fm-3m, not its usual form), tetragonal In (space group I4/mmm), orthorhombic S₈ (space group Fddd) and Cl₂ molecules."]}}], "GGAs with dispersion forces": [{"method": "BEEF-vdW", "program": "VASP 6.6.1", "values": {"formation energy": -0.426}, "volume_above_measured_percent": 15.3, "notes_on_the_results": {"notes": ["Its formation energy is from fcc Hg (space group Fm-3m, not its usual form; BEEF-vdW hardly binds mercury, so this is a much expanded insulator, and not the metal), tetragonal In (space group I4/mmm), orthorhombic S₈ (space group Fddd) and Cl₂ molecules."]}}, {"method": "optB86b-vdW", "program": "VASP 6.6.1", "values": {"formation energy": -0.522}, "volume_above_measured_percent": 2.2}, {"method": "optB88-vdW", "program": "VASP 6.6.1", "values": {"formation energy": -0.523}, "volume_above_measured_percent": 4.3}, {"method": "PBE+D3", "program": "our DFT code", "values": {"formation energy": -0.513}, "volume_above_measured_percent": 1.8, "vCPU_hours": 1.2, "longest_run": "Our DFT code, PBE+D3 relaxation (38 atoms, 54 k-points, 2 steps): 79 s on 16 vCPUs (Intel Xeon)", "notes_on_the_results": {"notes": ["Its formation energy is from bcc Hg (space group Im-3m; PBE+D3 puts this form 10 meV per atom lower than α-Hg), fcc In (space group Fm-3m, not its usual form), orthorhombic S₈ (space group Fddd) and Cl₂ molecules."]}}, {"method": "rev-vdW-DF2", "program": "VASP 6.6.1", "values": {"formation energy": -0.509}, "volume_above_measured_percent": 3.0}, {"method": "revPBE+D3", "program": "our DFT code", "values": {"formation energy": -0.513}, "volume_above_measured_percent": -0.1, "vCPU_hours": 1.2, "longest_run": "Our DFT code, revPBE+D3 relaxation (38 atoms, 54 k-points, 2 steps): 78 s on 16 vCPUs (Intel Xeon)", "notes_on_the_results": {"notes": ["Its formation energy is from bcc Hg (space group Im-3m; revPBE+D3 puts this form 12 meV per atom lower than α-Hg), fcc In (space group Fm-3m, not its usual form), orthorhombic S₈ (space group Fddd) and Cl₂ molecules."]}}, {"method": "rVV10", "program": "VASP 6.6.1", "values": {"formation energy": -0.502}, "volume_above_measured_percent": 4.7, "notes_on_the_results": {"notes": ["Its formation energy is from bcc Hg (space group Im-3m; rVV10 puts this form 18 meV per atom lower than α-Hg), fcc In (space group Fm-3m, not its usual form), orthorhombic S₈ (space group Fddd) and Cl₂ molecules."]}}, {"method": "vdW-DF-cx", "program": "VASP 6.6.1", "values": {"formation energy": -0.506}, "volume_above_measured_percent": 0.5}, {"method": "vdW-DF2", "program": "VASP 6.6.1", "values": {"formation energy": -0.426}, "volume_above_measured_percent": 15.9, "notes_on_the_results": {"notes": ["Its formation energy is from fcc Hg (space group Fm-3m, not its usual form), tetragonal In (space group I4/mmm), orthorhombic S₈ (space group Fddd) and Cl₂ molecules."]}}, {"method": "vdW-DF3-opt2", "program": "VASP 6.6.1", "values": {"formation energy": -0.519}, "volume_above_measured_percent": 1.7}], "meta-GGAs": [{"method": "LAK", "program": "VASP 6.6.1", "values": {"formation energy": -0.555}, "volume_above_measured_percent": 9.2, "notes_on_the_results": {"notes": ["Its formation energy is from fcc Hg (space group Fm-3m, not its usual form), tetragonal In (space group I4/mmm), orthorhombic S₈ (space group Fddd) and Cl₂ molecules."]}}, {"method": "MS2", "program": "VASP 6.6.1", "values": {"formation energy": -0.472}, "volume_above_measured_percent": 4.4}, {"method": "revTPSS", "program": "VASP 6.6.1", "notes": ["In our tests this functional took one or more elements, which it isn't run on, to energies that seem too low by over 0.1 eV per atom. A compound could do the same."], "values": {"formation energy": -0.452}, "volume_above_measured_percent": 6.1}, {"method": "r²SCAN", "program": "our DFT code", "values": {"formation energy": -0.601, "cohesive energy": 2.17}, "volume_above_measured_percent": 4.7, "vCPU_hours": 1.0, "longest_run": "Our DFT code, r²SCAN relaxation (38 atoms, 12 k-points, 9 steps): 58 s on 16 vCPUs (AMD EPYC)"}, {"method": "r²SCAN", "program": "VASP 6.6.1", "values": {"formation energy": -0.6, "cohesive energy": 2.15}, "volume_above_measured_percent": 4.7}, {"method": "r²SCAN+D3", "program": "our DFT code", "values": {"formation energy": -0.622}, "volume_above_measured_percent": 1.1, "vCPU_hours": 1.4, "longest_run": "Our DFT code, r²SCAN+D3 relaxation (38 atoms, 54 k-points, 2 steps): 2.2 min on 16 vCPUs (Intel Xeon)", "notes_on_the_results": {"notes": ["Its formation energy is from solid Hg (space group R-3m), fcc In (space group Fm-3m, not its usual form), orthorhombic S₈ (space group Fddd) and Cl₂ molecules."]}}, {"method": "r²SCAN+D4", "program": "our DFT code", "values": {"formation energy": -0.621}, "volume_above_measured_percent": 2.0, "vCPU_hours": 1.0, "longest_run": "Our DFT code, r²SCAN+D4 single point with band energies (38 atoms, 12 k-points, bands at 29 k-points): 62 s on 16 vCPUs (Intel Xeon)", "notes_on_the_results": {"notes": ["Its formation energy is from solid Hg (space group R-3m), fcc In (space group Fm-3m, not its usual form), orthorhombic S₈ (space group Fddd) and Cl₂ molecules."]}}, {"method": "r²SCAN+rVV10", "program": "our DFT code", "values": {"formation energy": -0.619, "cohesive energy": 2.35}, "volume_above_measured_percent": 0.4, "vCPU_hours": 0.87, "longest_run": "Our DFT code, r²SCAN+rVV10 relaxation (38 atoms, 12 k-points, 8 steps): 43 s on 16 vCPUs (Intel Xeon)"}, {"method": "SCAN", "program": "VASP 6.6.1", "values": {"formation energy": -0.568}, "volume_above_measured_percent": 3.9}, {"method": "r²SCAN+rVV10, corrected for spin–orbit coupling", "program": "our DFT code", "structure_from": "r²SCAN+rVV10", "spin_orbit_shift_from": {"formation energy": "r²SCAN+rVV10+SOC in our DFT code"}, "values": {"formation energy": -0.622}, "vCPU_hours": 0.46, "longest_run": "Our DFT code, r²SCAN+rVV10+SOC single point with band energies (38 atoms, 12 k-points, bands at 13 k-points): 1.7 min on 16 vCPUs (Intel Xeon)"}, {"method": "r²SCAN, corrected for spin–orbit coupling", "program": "our DFT code", "structure_from": "r²SCAN", "spin_orbit_shift_from": {"formation energy": "r²SCAN+SOC in our DFT code"}, "values": {"formation energy": -0.606}, "vCPU_hours": 0.28, "longest_run": "Our DFT code, r²SCAN+SOC single point with band energies (38 atoms, 12 k-points, bands at 11 k-points): 64 s on 16 vCPUs (Intel Xeon)"}], "hybrid functionals": [{"method": "B3LYP", "program": "our DFT code", "caution": "Some of these results are doubtful; see the notes after them.", "values": {"formation energy": -0.471}, "volume_above_measured_percent": 19.2, "vCPU_hours": 3.5, "longest_run": "Our DFT code, B3LYP relaxation (38 atoms, 8 k-points, 10 steps): 2.8 min on 32 vCPUs (AMD EPYC)"}, {"method": "HSE06", "program": "our DFT code", "values": {"formation energy": -0.564}, "volume_above_measured_percent": 9.3, "vCPU_hours": 2.8, "longest_run": "Our DFT code, HSE06 relaxation (38 atoms, 8 k-points, 8 steps): 2.6 min on 32 vCPUs (AMD EPYC)"}, {"method": "HSE06", "program": "VASP 6.6.1", "values": {"formation energy": -0.562}, "volume_above_measured_percent": 9.7}, {"method": "HSE06+D3", "program": "our DFT code", "values": {"formation energy": -0.589}, "volume_above_measured_percent": -1.5, "vCPU_hours": 3.2, "longest_run": "Our DFT code, HSE06+D3 relaxation (38 atoms, 12 k-points, 8 steps): 1.9 min on 32 vCPUs (AMD EPYC)", "notes_on_the_results": {"notes": ["Its formation energy is from solid Hg (space group R-3m), fcc In (space group Fm-3m, not its usual form), orthorhombic S₈ (space group Fddd) and Cl₂ molecules."]}}, {"method": "HSEsol", "program": "our DFT code", "values": {"formation energy": -0.57}, "volume_above_measured_percent": 1.1, "vCPU_hours": 37, "longest_run": "Our DFT code, HSEsol relaxation (38 atoms, 8 k-points, 11 steps): 63 min on 32 vCPUs (AMD EPYC)"}, {"method": "PBE0", "program": "our DFT code", "values": {"formation energy": -0.572}, "volume_above_measured_percent": 8.8, "vCPU_hours": 4.1, "longest_run": "Our DFT code, PBE0 relaxation (38 atoms, 8 k-points, 9 steps): 4.2 min on 32 vCPUs (AMD EPYC)"}, {"method": "r²SCAN0", "program": "our DFT code", "values": {"formation energy": -0.658}, "volume_above_measured_percent": 4.1, "vCPU_hours": 6.2, "longest_run": "Our DFT code, r²SCAN0 relaxation (38 atoms, 8 k-points, 6 steps): 7.3 min on 32 vCPUs (AMD EPYC)"}, {"method": "r²SCANh", "program": "our DFT code", "values": {"formation energy": -0.621}, "volume_above_measured_percent": 4.4, "vCPU_hours": 2.7, "longest_run": "Our DFT code, r²SCANh relaxation (38 atoms, 8 k-points, 8 steps): 2.5 min on 32 vCPUs (AMD EPYC)"}, {"method": "HSE06, corrected for spin–orbit coupling", "program": "our DFT code", "structure_from": "HSE06", "spin_orbit_shift_from": {"formation energy": "r²SCAN+SOC in our DFT code"}, "values": {"formation energy": -0.57}, "vCPU_hours": 2.0, "longest_run": "Our DFT code, HSE06+SOC single point (38 atoms, 6 k-points): 3.3 min on 32 vCPUs (AMD EPYC)"}]}, "without_a_value": [{"methods": ["AM05 in VASP"], "why": "It ran, and gave no value of this that we count. Its report says: Elemental S couldn't be calculated in AM05, so there is no formation energy."}, {"methods": ["r²SCAN in ABINIT"], "why": "It gave no result. Our own script stopped ABINIT's run of band energies, because its log had been silent for 30 minutes. But ABINIT logs only the first k-point of such a run, so it was probably still working. That is listed as an error, though the stop was ours."}, {"methods": ["r²SCAN-L in VASP"], "why": "Our set-up doesn't run it."}, {"methods": ["OFR2 in VASP"], "why": "Our set-up doesn't run it."}], "notes_on_the_results": {"notes_on_several_methods": [{"methods": ["BLYP", "revPBE", "RPBE", "B3LYP"], "note": "Its relaxation moved far from the starting structure, so its bonding may differ from the real crystal's."}]}}